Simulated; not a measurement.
{"formula": "LaGaO3", "space_group": "Pnma", "property": "the elastic constants, and the bulk, shear and Young's moduli", "method": {"name": "small strains, starting from the crystal as relaxed in r²SCAN", "program": "our DFT code", "run_in": "r²SCAN", "as_run": ["Our DFT code strained the relaxed crystal, in r²SCAN."], "in_general": "The cell is strained slightly along each independent direction, its atoms are relaxed, and the elastic constants are read from the stresses, in the ground state's own method and magnetic order. The moduli are Hill's means for a dense polycrystal at 0 K. They say how a perfect crystal gives at first, and nothing of when it yields or breaks. Our DFT code, VASP or ABINIT gives the forces and stresses, and our own scripts fit the constants to them. Outside our DFT code they also relax the atoms, and they correct VASP's stress for its cutoff."}, "notes": ["Our DFT code strained the relaxed crystal, in r²SCAN."], "values": {"bulk_modulus_in_GPa": 180, "shear_modulus_in_GPa": 89, "Young's_modulus_in_GPa": 229}, "structure": {"cell": {"a": 5.501, "b": 7.782, "c": 5.522}, "sites": [["La", "4c", 0.0203, 0.25, 0.4947], ["Ga", "4a", 0, 0, 0], ["O", "4c", -0.0086, 0.25, 0.9307], ["O", "8d", 0.2261, 0.5371, 0.7267]], "relaxed_in": "r²SCAN", "starting_structure": "a measured one from the Crystallography Open Database"}, "notes_on_the_results": {"notes": ["Elastic constants in GPa (atoms relaxed under strains of about 1%, x along a and y in the plane of a and b): C₁₁ = 289, C₁₂ = 108, C₁₃ = 113, C₂₂ = 270, C₂₃ = 148, C₃₃ = 334, C₄₄ = 104, C₅₅ = 74.4, C₆₆ = 96.7.", "A polycrystal, by Hill's mean: bulk modulus 180 GPa, shear modulus 89.0 GPa, Young's modulus 229 GPa, Poisson's ratio 0.29."]}, "run_times": {"this_calculation": ["Our DFT code, r²SCAN relaxation in a fixed cell for the elastic constants, 7 runs (20 atoms, 72 k-points): from 7 s (1 step) to 51 s (5 steps) on 16 vCPUs, summing to 3.9 min."]}}